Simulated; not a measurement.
{"formula": "AgReBr6", "space_group": "R-3", "property": "relaxed structure and formation energy", "method": {"name": "r²SCAN+rVV10", "program": "dft"}, "notes": ["A learned potential took the relaxation's first steps, and DFT finished it. No distortion of lower symmetry was looked for, except any that an order of spins or orbitals brings, so the crystal may be unstable against one.", "The values with spin–orbit coupling rest on a further run, with no atom moved and the spins started along c. All the others leave it out.", "The hull is built from a list of measured and predicted phases of these elements, in the same method. Most of those were relaxed by a learned potential and then loosely by DFT, which in a few left the potential's cell as it was.", "In our tests the cohesive energies of 22 transition metals missed by 0.4 eV per atom on average, and a compound carries its elements' errors in proportion.", "The states at the Fermi level are averaged over about 0.1 eV.", "The formation energy is relative to fcc Ag, hcp Re and solid Br₂.", "Our list of phases has no other structure of this formula, so none was compared.", "Without a U, r²SCAN+rVV10 can turn an insulating oxide or halide with moments into a metal.", "The magnetic orders were compared without spin–orbit coupling, which is strong on Re, and can change which is lowest.", "r²SCAN+rVV10 can give a metal moments that are too large, or that the real one lacks, and can choose the wrong order."], "caution": "Some of these results are doubtful; see the notes after them.", "values": {"formation_energy_eV_per_atom": -0.372, "energy_above_hull_meV_per_atom": 8, "cohesive_energy_eV_per_atom": 2.88, "band_gap_eV": 0.0, "states_at_fermi_level_per_eV_per_atom": 0.43, "unenhanced_sommerfeld_coefficient_mJ_per_K2_per_mol_of_atoms": 1.01, "density_g_per_cm3": 6.01, "volume_Å3_per_atom": 26.7, "magnetic_order": "ferromagnetic", "kind_of_order_is_decided_in_this_method": true, "net_moment_μB_per_formula_unit": 2.0, "formation_energy_with_spin_orbit_eV_per_atom": -0.367, "band_gap_with_spin_orbit_eV": 0.0, "states_at_fermi_level_with_spin_orbit_per_eV_per_atom": 0.34, "dimensions_of_bonding": 3, "is_polar": false, "nearest_neighbours_Å": {"Re–Br": 2.48, "Ag–Br": 2.8}, "neighbours": {"Ag": "6 Br at 2.80 Å [AgBr₆ octahedron]", "Re": "6 Br at 2.48 Å [ReBr₆ octahedron]", "Br": "1 Re at 2.48 Å and 1 Ag at 2.80 Å (Re–Br–Ag 129°)"}, "lowest_mixture_of_other_formulas": [{"formula": "ReBr5", "space_group": "P-1", "share_of_atoms": 0.643, "formation_energy_eV_per_atom": -0.356, "structure_is_from": "OQMD"}, {"formula": "Ag5Br6", "space_group": "C2/m", "share_of_atoms": 0.196, "formation_energy_eV_per_atom": -0.418, "structure_is_from": "Alexandria"}, {"formula": "Ag2ReBr6", "space_group": "R-3", "share_of_atoms": 0.161, "formation_energy_eV_per_atom": -0.43, "structure_is_by_analogy": true}], "energy_above_that_mixture_meV_per_atom": 8}, "structure": {"cell": {"a": 6.446, "c": 17.81}, "sites": [["Ag", "3a", 0, 0, 0], ["Re", "3b", 0, 0, 0.5], ["Br", "18f", 0.005, 0.3633, 0.0873]], "relaxed_in": "r²SCAN+rVV10", "before_relaxation": {"source": "a calculated one from the Open Quantum Materials Database", "space_group": "R-3", "cell": {"a": 6.633, "c": 18.038}, "sites": [["Ag", "3a", 0, 0, 0], ["Re", "3b", 0, 0, 0.5], ["Br", "18f", 0.0155, 0.3675, 0.0879]]}}, "notes_on_the_results": {"notes": ["Through its 6 Br, Ag shares corners with 6 Re. Through its 6 Br, Re shares corners with 6 Ag.", "The Re ions lie on a symmetry axis and, by a rough count from the net moment, may have their d level partly filled. Uniform strains that split it led to no clearly lower state, but no run started from a Jahn–Teller distortion that alternates from ion to ion. So r²SCAN+rVV10 could have missed a gap that needs such a distortion, or an order of the orbitals or charges."], "on_the_method": {"known_error": "On compounds with a large volume per atom in our tests, it missed measured formation enthalpies by 0.06 eV per atom and volumes by 1.7% on average. Its competing phases and elements may have used any of our builds. Put on one zero, their energies agreed within 0.13 meV per atom in nine of ten, but about one magnetic run in fifty ended in another state."}}, "run_times": {"relaxation_and_ground_state": ["The learned potential PET-MAD, first guess at the structure, which DFT may not use (8 atoms): 10 s on 4 vCPUs (Intel Xeon).", "r²SCAN+rVV10 single point, 6 runs (8 atoms): from 4 s (50 k-points, spin-polarised) to 11 s (5×5×5 k-mesh, spin-polarised, light settings) on 4 vCPUs, summing to 49 s.", "r²SCAN+rVV10 single point, 13 runs (spin-polarised): from 6 s (8 atoms, 98 k-points, light settings) to 2.9 min (32 atoms, 128 k-points) on 16 vCPUs, summing to 7.8 min.", "r²SCAN+rVV10 relaxation, 2 runs (spin-polarised): 18 s (8 atoms, 6×6×6 k-mesh, 5 steps) and 1.7 min (16 atoms, 210 k-points, 6 steps) on 16 vCPUs (Intel Xeon).", "r²SCAN+rVV10 single point with band energies, 2 runs (8 atoms, 8×8×8 k-mesh, spin-polarised): 11 s (bands at 14 k-points) and 35 s (bands at 172 k-points) on 16 vCPUs.", "r²SCAN+rVV10 single point with density of states (8 atoms, 98 k-points, 784-point k-mesh for the density of states, spin-polarised): 11 s on 16 vCPUs (Intel Xeon).", "r²SCAN+rVV10+SOC single point with density of states (8 atoms, 98 k-points, 784-point k-mesh for the density of states): 24 s on 16 vCPUs (Intel Xeon).", "Together these used 3.0 vCPU-hours."]}}